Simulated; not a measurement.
{"formula": "C7H17Br2MnNO4", "space_group": "P2_1", "property": "electric field gradients and quadrupole couplings", "method": {"name": "r²SCAN+rVV10", "program": "dft", "known_error": "In our tests on 74 crystals, none a known magnet or with a U, 83 quadrupole couplings lay typically 10% from the measured ones, but small ones can be far off, and in four salts with nearly degenerate d orbitals Fe's Mössbauer splittings were mostly 1.6 to 3 times too large."}, "notes": ["The gradients are for atoms at rest. Vzz is the tensor's principal value of largest size. A coupling is the size of eQVzz/h, for the isotope's tabulated quadrupole moment Q (Stone, IAEA, INDC(NDS)-0833, 2021). A site's number counts its element's sites in the structure's order.", "The gradients are those of the magnetic state, whose order, uneven filling of the orbitals or slight distortion can give a site a gradient or an asymmetry that the structure's symmetry forbids. Where it makes a site's atoms differ, the largest is given. An NQR line leaves out the hyperfine field of that order, which would split it.", "Our tests had no ²H, and no ¹⁴N in a molecule. Where water or a CH₃, NH₃ or NH₄ group turns, a measured coupling is an average, and can be far smaller.", "The remaining notes are on the crystal's structure and ground state.", "Without a U, the gap in r²SCAN+rVV10 of a compound with moments on an open d shell can be several times too narrow.", "r²SCAN+rVV10 can choose the wrong magnetic order, or give one to a crystal that really has none."], "caution": "Some of these results are doubtful; see the notes after them.", "structure": {"cell": {"a": 8.217, "b": 8.192, "c": 9.228, "beta": 91.36}, "sites": [["N", "2a", 0.1742, -0.002, 0.3339], ["H", "2a", 0.0914, 0.2395, 0.3644], ["H", "2a", 0.1068, 0.9845, 0.4265], ["H", "2a", 0.1084, 0.3482, 0.9182], ["H", "2a", 0.1151, 0.9313, 0.2536], ["H", "2a", 0.2079, 0.761, -0.0077], ["H", "2a", 0.2174, 0.3292, 0.6257], ["H", "2a", 0.2646, 0.4866, 0.7516], ["H", "2a", 0.343, 0.2836, 0.7804], ["H", "2a", 0.3472, 0.8383, 0.4313], ["H", "2a", 0.3559, 0.3526, 0.3774], ["H", "2a", 0.3802, 0.5187, 0.0206], ["H", "2a", 0.3902, 0.1113, 0.5365], ["H", "2a", 0.3957, 0.913, 0.2557], ["H", "2a", 0.4015, 0.5907, 0.2011], ["H", "2a", 0.4216, 0.2408, 0.2271], ["H", "2a", 0.4664, 0.7149, 0.0541], ["H", "2a", 0.4415, 0.593, 0.5786], ["Mn", "2a", 0.0025, 0.064, 0.8346], ["C", "2a", 0.1257, 0.2037, 0.1389], ["C", "2a", 0.1778, 0.1767, 0.2953], ["C", "2a", 0.2398, 0.356, 0.74], ["C", "2a", 0.347, 0.9448, 0.361], ["C", "2a", 0.3542, 0.2322, 0.3274], ["C", "2a", 0.3753, 0.6271, 0.0894], ["C", "2a", 0.4259, 0.0972, 0.4237], ["O", "2a", 0.0893, 0.0836, 0.0615], ["O", "2a", 0.0954, 0.3144, 0.8152], ["O", "2a", 0.1271, 0.3513, 0.096], ["O", "2a", 0.2171, 0.7004, 0.0841], ["Br", "2a", 0.1065, 0.5917, 0.4294], ["Br", "2a", 0.2586, 0.8904, 0.7779]], "relaxed_in": "r²SCAN+rVV10", "starting_structure": "a measured one from the Crystallography Open Database"}, "values": {"sites": {"N": {"Vzz_1e21_V_per_m2": 2.09, "asymmetry": 0.91, "isotope": "14N", "quadrupole_coupling_size_MHz": 1.03, "highest_NQR_line_MHz": 1.01}, "H1": {"Vzz_1e21_V_per_m2": 2.53, "asymmetry": 0.06, "isotope": "2H", "quadrupole_coupling_size_MHz": 0.175, "highest_NQR_line_MHz": 0.134}, "H2": {"Vzz_1e21_V_per_m2": 2.75, "asymmetry": 0.01, "isotope": "2H", "quadrupole_coupling_size_MHz": 0.19, "highest_NQR_line_MHz": 0.143}, "H3": {"Vzz_1e21_V_per_m2": 2.82, "asymmetry": 0.17, "isotope": "2H", "quadrupole_coupling_size_MHz": 0.195, "highest_NQR_line_MHz": 0.155}, "H4": {"Vzz_1e21_V_per_m2": 2.79, "asymmetry": 0.03, "isotope": "2H", "quadrupole_coupling_size_MHz": 0.193, "highest_NQR_line_MHz": 0.146}, "H5": {"Vzz_1e21_V_per_m2": 3.42, "asymmetry": 0.16, "isotope": "2H", "quadrupole_coupling_size_MHz": 0.237, "highest_NQR_line_MHz": 0.187}, "H6": {"Vzz_1e21_V_per_m2": 2.76, "asymmetry": 0.09, "isotope": "2H", "quadrupole_coupling_size_MHz": 0.191, "highest_NQR_line_MHz": 0.147}, "H7": {"Vzz_1e21_V_per_m2": 2.66, "asymmetry": 0.09, "isotope": "2H", "quadrupole_coupling_size_MHz": 0.184, "highest_NQR_line_MHz": 0.142}, "H8": {"Vzz_1e21_V_per_m2": 2.72, "asymmetry": 0.09, "isotope": "2H", "quadrupole_coupling_size_MHz": 0.188, "highest_NQR_line_MHz": 0.145}, "H9": {"Vzz_1e21_V_per_m2": 2.71, "asymmetry": 0.06, "isotope": "2H", "quadrupole_coupling_size_MHz": 0.187, "highest_NQR_line_MHz": 0.143}, "H10": {"Vzz_1e21_V_per_m2": 2.76, "asymmetry": 0.01, "isotope": "2H", "quadrupole_coupling_size_MHz": 0.191, "highest_NQR_line_MHz": 0.143}, "H11": {"Vzz_1e21_V_per_m2": 2.75, "asymmetry": 0.08, "isotope": "2H", "quadrupole_coupling_size_MHz": 0.19, "highest_NQR_line_MHz": 0.146}, "H12": {"Vzz_1e21_V_per_m2": 2.68, "asymmetry": 0.01, "isotope": "2H", "quadrupole_coupling_size_MHz": 0.185, "highest_NQR_line_MHz": 0.139}, "H13": {"Vzz_1e21_V_per_m2": 2.72, "asymmetry": 0.06, "isotope": "2H", "quadrupole_coupling_size_MHz": 0.188, "highest_NQR_line_MHz": 0.144}, "H14": {"Vzz_1e21_V_per_m2": 2.76, "asymmetry": 0.07, "isotope": "2H", "quadrupole_coupling_size_MHz": 0.191, "highest_NQR_line_MHz": 0.146}, "H15": {"Vzz_1e21_V_per_m2": 2.71, "asymmetry": 0.03, "isotope": "2H", "quadrupole_coupling_size_MHz": 0.188, "highest_NQR_line_MHz": 0.142}, "H16": {"Vzz_1e21_V_per_m2": 2.74, "asymmetry": 0.07, "isotope": "2H", "quadrupole_coupling_size_MHz": 0.189, "highest_NQR_line_MHz": 0.145}, "H17": {"Vzz_1e21_V_per_m2": 2.72, "asymmetry": 0.02, "isotope": "2H", "quadrupole_coupling_size_MHz": 0.188, "highest_NQR_line_MHz": 0.142}, "Mn": {"Vzz_1e21_V_per_m2": 1.06, "asymmetry": 0.16, "isotope": "55Mn", "quadrupole_coupling_size_MHz": 8.45, "highest_NQR_line_MHz": 2.52}, "C1": {"Vzz_1e21_V_per_m2": 3.83, "asymmetry": 0.41}, "C2": {"Vzz_1e21_V_per_m2": 3.83, "asymmetry": 0.3}, "C3": {"Vzz_1e21_V_per_m2": 4.4, "asymmetry": 0.06}, "C4": {"Vzz_1e21_V_per_m2": 4.08, "asymmetry": 0.18}, "C5": {"Vzz_1e21_V_per_m2": 1.57, "asymmetry": 0.53}, "C6": {"Vzz_1e21_V_per_m2": 4.34, "asymmetry": 0.07}, "C7": {"Vzz_1e21_V_per_m2": 0.99, "asymmetry": 0.87}, "O1": {"Vzz_1e21_V_per_m2": -12.6, "asymmetry": 0.5, "isotope": "17O", "quadrupole_coupling_size_MHz": 7.77, "highest_NQR_line_MHz": 2.23}, "O2": {"Vzz_1e21_V_per_m2": -14.8, "asymmetry": 0.99, "isotope": "17O", "quadrupole_coupling_size_MHz": 9.18, "highest_NQR_line_MHz": 2.43}, "O3": {"Vzz_1e21_V_per_m2": -11.5, "asymmetry": 0.89, "isotope": "17O", "quadrupole_coupling_size_MHz": 7.1, "highest_NQR_line_MHz": 1.91}, "O4": {"Vzz_1e21_V_per_m2": -16.7, "asymmetry": 0.8, "isotope": "17O", "quadrupole_coupling_size_MHz": 10.3, "highest_NQR_line_MHz": 2.83}, "Br1": {"Vzz_1e21_V_per_m2": 9.02, "asymmetry": 0.57, "Vzz_axis": "towards a neighbouring Mn", "isotope": "79Br", "quadrupole_coupling_size_MHz": 67.3, "highest_NQR_line_MHz": 35.4}, "Br2": {"Vzz_1e21_V_per_m2": -8.53, "asymmetry": 0.97, "Vzz_axis": "at 82° to the line to its nearest atom, an H", "isotope": "79Br", "quadrupole_coupling_size_MHz": 63.6, "highest_NQR_line_MHz": 36.4}}}, "ground_state": {"method": "r²SCAN+rVV10", "program": "dft", "energy_above_hull_meV_per_atom": 119, "magnetic_order": "antiferromagnetic"}, "notes_on_the_results": {"notes": ["By Löwdin's projections, Br1's p orbital along the axis of Vzz holds 1.84 electrons, and the two across it 1.91 each on average; Br2's p orbital along the axis of Vzz holds 1.95 electrons, and the two across it 1.86 each on average. These counts move charge from anions to cations, so they compare only between sites with like neighbours, and to about 0.03 electron. In our tests an imbalance of under 0.2 electron followed the gradient poorly.", "Where the asymmetry is near 1, Vzz's sign and axis say little."]}, "run_times": {"this_property": ["r²SCAN+rVV10 single point with electric field gradients (64 atoms, 72 k-points, spin-polarised): 2.7 min on 16 vCPUs (AMD EPYC).", "r²SCAN+rVV10 single point (64 atoms, 72 k-points, spin-polarised): 3.6 min on 16 vCPUs (AMD EPYC).", "Together these used 1.7 vCPU-hours."]}}